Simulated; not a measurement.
{"formula": "La2Rh5Ga2Sn", "space_group": "P4/mbm", "property": "electric field gradients and quadrupole couplings", "method": {"name": "r²SCAN", "program": "dft", "known_error": "In our tests on 74 crystals, 83 quadrupole couplings of various elements lay typically 10% from the measured ones, and within 25% four times in five, though small ones can be far off."}, "notes": ["The gradients are for atoms at rest. Vzz is the tensor's principal value of largest size. A coupling is the size of eQVzz/h, for the isotope's tabulated quadrupole moment Q (Stone, IAEA, INDC(NDS)-0833, 2021). A site's number counts its element's sites in the structure's order.", "Spin–orbit coupling is left out, which can move the gradients at and beside Sn. In our tests it moved some heavy elements' by next to nothing, and Bi's in Bi₂Se₃ by over half."], "caution": "Some of these results are doubtful; see the notes after them.", "structure": {"cell": {"a": 10.021, "c": 3.604}, "sites": [["La", "4g", 0.1767, 0.6767, 0], ["Rh", "2c", 0, 0.5, 0.5], ["Rh", "8j", 0.0677, 0.2113, 0.5], ["Ga", "4g", 0.3796, 0.8796, 0], ["Sn", "2a", 0, 0, 0]], "relaxed_in": "r²SCAN", "starting_structure": "a calculated one from the Alexandria database"}, "values": {"sites": {"La": {"Vzz_1e21_V_per_m2": 15.2, "asymmetry": 0.48, "isotope": "139La", "quadrupole_coupling_size_MHz": 75.8, "highest_NQR_line_MHz": 15.9}, "Rh1": {"Vzz_1e21_V_per_m2": -6.25, "asymmetry": 0.82}, "Rh2": {"Vzz_1e21_V_per_m2": -3.51, "asymmetry": 0.04}, "Ga": {"Vzz_1e21_V_per_m2": -4.93, "asymmetry": 0.09, "Vzz_axis": "along c", "isotope": "69Ga", "quadrupole_coupling_size_MHz": 20.4, "highest_NQR_line_MHz": 10.2}, "Sn": {"Vzz_1e21_V_per_m2": 8.53, "asymmetry": 0.0}}}, "ground_state": {"method": "r²SCAN", "program": "dft", "energy_above_hull_meV_per_atom": 52, "magnetic_order": "none"}, "notes_on_the_results": {"notes": ["By Löwdin's projections, Ga's p orbital along the axis of Vzz holds 0.80 electrons, and the two across it 0.73 each on average. These counts move charge from anions to cations, so they compare only between sites with like neighbours, and to about 0.03 electron. In our tests an imbalance of under 0.2 electron followed the gradient poorly.", "At La, Rh1, Rh2 and Sn, a coarser mesh of k-points may change the gradient by up to a quarter, or by 0.04 × 10²¹ V/m² where it is small.", "Where the asymmetry is near 1, Vzz's sign and axis say little."]}, "run_times": {"this_property": ["r²SCAN single point with electric field gradients, 2 runs (20 atoms): 22 s (252 k-points) and 43 s (550 k-points) on 16 vCPUs (Intel Xeon).", "r²SCAN single point (20 atoms, 252 k-points): 36 s on 16 vCPUs (Intel Xeon).", "Together these used 27 vCPU-minutes."]}}